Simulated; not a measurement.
{"pair": "Tc–Os", "atomic_numbers": [43, 76], "series": ["Short-range repulsion between Tc and another atom", "Short-range repulsion between Os and another atom"], "about": "The energy of two neutral atoms as they're pushed together, over that of the separate atoms in the same method. It sets how an ion scatters and slows in plasma etching, sputtering and implantation. Each value is that of the lowest electronic state found with the nuclei at rest. A real collision can be too fast to stay in that state, and can eject electrons, and in a solid the neighbours change the last few eV.", "method": "All-electron calculations in PySCF, spin-unrestricted, with scalar relativity (spin-free X2C), Gaussian nuclei, density fitting and no spin–orbit coupling. The basis is Dyall's uncontracted all-electron triple-zeta one, to which we added even-tempered diffuse functions, and d and f functions in its gaps. It has no counterpoise correction. Of the functionals, r²SCAN is the main one, and only ωB97M-V has a term for dispersion.", "search": "At each distance r²SCAN searched the spins and the numbers of filled σ, π, δ and φ orbitals, in the like double-zeta basis, with real orbitals and the symmetry C2v. It moved one electron at a time, tried the neighbouring distances' configurations and orbitals, and tried opposite spins on the two atoms. The other methods ranked up to twelve of its configurations within 2 eV of its lowest, in that basis. Its own lowest few and each of theirs were then run in the triple-zeta basis, where each method gives its lowest. They all start from r²SCAN's orbitals, so they can miss a state that it puts higher or lacks, as where Hartree–Fock would part the two spins further, or slide into another of the same symmetry. No solution's stability was tested, so one may be a saddle point, and too high. For each free atom, up to eight within 2 eV were run in every method. A d-block atom was also run from every high-spin filling of its s and d orbitals, and of their hybrids. Under about 100 eV, Hartree–Fock then made a like search of its own for the pair, and gives the lower of its two results. MP2 and CCSD(T) weren't run on that search's states. Since r²SCAN doesn't keep Tc's d⁵s², every method, with MP2 and CCSD(T), was also run under about 15 eV from the free atoms' Hartree–Fock orbitals, with Tc in that state and any spins opposed, and gives its lowest result.", "correlated_methods": "CCSD(T) is unrestricted MP2 in the triple-zeta basis, plus the difference between CCSD(T) and MP2 in the double-zeta one, without its highest empty orbitals. For the pair it's the lowest over the configurations that are lowest in r²SCAN, ωB97M-V or MP2. A run with an amplitude over 0.6 has broken down, and isn't counted, for the pair or for an atom. CCSD(T) also needs the same Hartree–Fock determinant in both bases. So under 100 eV it isn't given where a jump in the difference between their MP2 correlation energies suggests otherwise, as at about 0.2% of points. MP2 and CCSD(T) correlate the outer 15 of the 119 electrons, and are given only at distances where a gap still lies between those and the rest. In MP2 tests of four heavy pairs that freeze shallow shells, that raised the repulsion by up to 4% at 20 to 110 eV, and by up to 16% at a few eV.", "formulas": "ZBL, Kr–C and Molière aren't calculations of this pair. They're the general screened Coulomb formulas that simulators of sputtering and implantation use, with the last two on Firsov's screening length, as in SDTrimSP's manual (Mutzke et al., report IPP 2019-02).", "numerical_checks": "A sample of 89 pairs was searched again, about twice as widely. Atoms with open d shells are the hardest to search, and there is one such atom in 39 of those pairs, and two in 14. Of the sample's 1845 distances, the second search was over 0.05 eV lower at 5 (at worst by 0.08 eV, for Mg–La at 2.2 Å, or 4% of its energy of 2.11 eV), and the first at 4 (at worst by 0.12 eV, for Br–Zr at 2 Å, or 7.1% of its energy of -1.67 eV). At 24 test geometries of 12 pairs, a much finer grid, exact integrals on the same density, and dropping fewer nearly dependent functions each moved r²SCAN's repulsion by at most 0.004 eV, and at most 0.7%.", "lab_check": "This sort of pair hasn't been checked against measurements, which we have only for pairs of noble gases. Pairs of noble gases missed our check against 26 curves of 14 pairs, which were fitted to the scattering of fast beams between 1954 and 1974, and mostly come from one review (Leonas, Sov. Phys. Usp. 15, 266 (1973)). At the middles of those curves, from 0.4 to 78 eV, r²SCAN's closest approach is off by a mean 5.4% (the mark was 5%, the signed mean is +3.7% and the worst 13%), CCSD(T)'s by 5.4% and the ZBL formula's by 9.7%. In its changes between pairs, of a mean 0.61 Å, r²SCAN is off by 21% (the mark was a third), with the right sign in 219 of the 222 over 0.1 Å.", "doubts": ["All the methods lack spin–orbit coupling, which is strong in Os. In rough tests of six pairs with W, Pt, Pb or Bi (smeared r²SCAN without spin, in the double-zeta basis), it raised the repulsion by 8 to 48% at 2 to 5 eV, and moved it by up to 5% near 35 eV, and by at most 0.6% over 200 eV. So the last few eV are probably too low, and the free atom's spin needn't be the real one's.", "Some of these results are doubtful; see the notes after them."], "free_atoms_in_r²SCAN": {"Tc": {"spin": 5, "highest_filled_level_eV": -3.62}, "Os": {"spin": 4, "highest_filled_level_eV": -5.02}}, "energies_eV": [{"distance_Å": 0.35, "r²SCAN": 10865.9, "LDA": 10840.5, "PBE0": 10860.3, "ωB97M-V": 10865.7, "Hartree–Fock": 10882.1, "MP2": 10875.1, "CCSD(T)": 10876.6, "ZBL": 11835.4, "Kr–C": 10560.9, "Molière": 12138.2}, {"distance_Å": 0.4, "r²SCAN": 7447.0, "LDA": 7426.1, "PBE0": 7441.8, "ωB97M-V": 7446.3, "Hartree–Fock": 7457.5, "MP2": 7453.0, "CCSD(T)": 7453.7, "ZBL": 8124.2, "Kr–C": 7173.6, "Molière": 8625.7}, {"distance_Å": 0.45, "r²SCAN": 5180.0, "LDA": 5163.3, "PBE0": 5175.7, "ωB97M-V": 5179.3, "Hartree–Fock": 5186.7, "ZBL": 5735.5, "Kr–C": 5006.2, "Molière": 6257.2}, {"distance_Å": 0.5, "r²SCAN": 3655.8, "LDA": 3642.5, "PBE0": 3652.6, "ωB97M-V": 3655.5, "Hartree–Fock": 3660.9, "ZBL": 4142.1, "Kr–C": 3572.6, "Molière": 4608.3}, {"distance_Å": 0.6, "r²SCAN": 1962.0, "LDA": 1952.3, "PBE0": 1960.3, "ωB97M-V": 1962.4, "Hartree–Fock": 1967.0, "ZBL": 2277.2, "Kr–C": 1918.4, "Molière": 2581.5}, {"distance_Å": 0.7, "r²SCAN": 1124.4, "LDA": 1116.9, "PBE0": 1123.3, "ωB97M-V": 1125.0, "Hartree–Fock": 1129.9, "ZBL": 1319.8, "Kr–C": 1086.3, "Molière": 1490.5}, {"distance_Å": 0.8, "r²SCAN": 656.5, "LDA": 650.2, "PBE0": 655.7, "ωB97M-V": 656.8, "Hartree–Fock": 662.1, "ZBL": 795.7, "Kr–C": 638.9, "Molière": 879.1}, {"distance_Å": 0.9, "r²SCAN": 385.5, "LDA": 380.6, "PBE0": 385.0, "ωB97M-V": 386.0, "Hartree–Fock": 390.9, "ZBL": 495.1, "Kr–C": 386.1, "Molière": 526.8}, {"distance_Å": 1.0, "r²SCAN": 228.7, "LDA": 224.6, "PBE0": 228.4, "ωB97M-V": 229.2, "Hartree–Fock": 233.9, "ZBL": 316.3, "Kr–C": 238.1, "Molière": 319.6}, {"distance_Å": 1.1, "r²SCAN": 136.3, "LDA": 132.6, "PBE0": 136.1, "ωB97M-V": 136.9, "Hartree–Fock": 142.0, "ZBL": 206.8, "Kr–C": 149.0, "Molière": 195.9}, {"distance_Å": 1.2, "r²SCAN": 80.1, "LDA": 76.63, "PBE0": 79.92, "ωB97M-V": 80.67, "Hartree–Fock": 86.19, "MP2": 81.14, "CCSD(T)": 82.73, "ZBL": 138.1, "Kr–C": 94.28, "Molière": 121.1}, {"distance_Å": 1.3, "r²SCAN": 45.64, "LDA": 42.27, "PBE0": 45.57, "ωB97M-V": 46.3, "Hartree–Fock": 52.24, "MP2": 45.6, "CCSD(T)": 47.3, "ZBL": 93.94, "Kr–C": 60.2, "Molière": 75.35}, {"distance_Å": 1.4, "r²SCAN": 24.57, "LDA": 21.27, "PBE0": 24.64, "ωB97M-V": 25.37, "Hartree–Fock": 31.76, "MP2": 23.85, "CCSD(T)": 26.02, "ZBL": 65.02, "Kr–C": 38.72, "Molière": 47.17}, {"distance_Å": 1.5, "r²SCAN": 11.84, "LDA": 8.588, "PBE0": 12.06, "ωB97M-V": 12.84, "Hartree–Fock": 19.65, "MP2": 10.49, "CCSD(T)": 13.13, "ZBL": 45.71, "Kr–C": 25.05, "Molière": 29.68}, {"distance_Å": 1.6, "r²SCAN": 4.317, "LDA": 1.112, "PBE0": 4.685, "ωB97M-V": 5.527, "Hartree–Fock": 12.67, "MP2": 2.652, "CCSD(T)": 5.505, "ZBL": 32.59, "Kr–C": 16.28, "Molière": 18.76}, {"distance_Å": 1.8, "r²SCAN": -2.231, "LDA": -5.357, "PBE0": -1.608, "ωB97M-V": -0.617, "Hartree–Fock": 6.404, "MP2": -2.053, "CCSD(T)": -1.048, "ZBL": 17.17, "Kr–C": 6.965, "Molière": 7.581}, {"distance_Å": 2.0, "r²SCAN": -3.534, "LDA": -6.563, "PBE0": -2.73, "ωB97M-V": -1.685, "Hartree–Fock": 3.352, "MP2": -3.486, "ZBL": 9.399, "Kr–C": 3.018, "Molière": 3.101}], "closest_approach": {"about": "The turning point of a head-on collision with that energy in the centre-of-mass frame, by interpolating each method's energies.", "values": [{"energy_eV": 1, "distance_Å": {"r²SCAN": 1.669, "LDA": 1.602, "PBE0": 1.681, "ωB97M-V": 1.709, "MP2": 1.644, "CCSD(T)": 1.7, "ZBL": 2.822, "Kr–C": 2.268, "Molière": 2.257}, "formulas'_errors_in_%_of_r²SCAN's_distance": {"ZBL": 69.0, "Kr–C": 35.8, "Molière": 35.2}, "of_the_methods_but_Hartree–Fock": {"spread_in_%_of_r²SCAN's_distance": 6.4, "against_ZBL": "all stop the atoms closer together"}}, {"energy_eV": 3, "distance_Å": {"r²SCAN": 1.625, "LDA": 1.568, "PBE0": 1.633, "ωB97M-V": 1.652, "MP2": 1.592, "CCSD(T)": 1.647, "ZBL": 2.406, "Kr–C": 2.001, "Molière": 2.007}, "formulas'_errors_in_%_of_r²SCAN's_distance": {"ZBL": 48.1, "Kr–C": 23.1, "Molière": 23.5}, "of_the_methods_but_Hartree–Fock": {"spread_in_%_of_r²SCAN's_distance": 5.2, "against_ZBL": "all stop the atoms closer together"}}, {"energy_eV": 10, "distance_Å": {"r²SCAN": 1.52, "LDA": 1.486, "PBE0": 1.523, "ωB97M-V": 1.532, "Hartree–Fock": 1.665, "MP2": 1.505, "CCSD(T)": 1.535, "ZBL": 1.979, "Kr–C": 1.714, "Molière": 1.739}, "formulas'_errors_in_%_of_r²SCAN's_distance": {"ZBL": 30.2, "Kr–C": 12.8, "Molière": 14.4}, "of_the_methods_but_Hartree–Fock": {"spread_in_%_of_r²SCAN's_distance": 3.3, "against_ZBL": "all stop the atoms closer together"}}, {"energy_eV": 30, "distance_Å": {"r²SCAN": 1.369, "LDA": 1.352, "PBE0": 1.369, "ωB97M-V": 1.373, "Hartree–Fock": 1.412, "MP2": 1.367, "CCSD(T)": 1.377, "ZBL": 1.625, "Kr–C": 1.458, "Molière": 1.498}, "formulas'_errors_in_%_of_r²SCAN's_distance": {"ZBL": 18.7, "Kr–C": 6.5, "Molière": 9.4}, "of_the_methods_but_Hartree–Fock": {"spread_in_%_of_r²SCAN's_distance": 1.8, "against_ZBL": "all stop the atoms closer together"}}, {"energy_eV": 100, "distance_Å": {"r²SCAN": 1.159, "LDA": 1.152, "PBE0": 1.158, "ωB97M-V": 1.16, "Hartree–Fock": 1.17, "ZBL": 1.283, "Kr–C": 1.187, "Molière": 1.24}, "formulas'_errors_in_%_of_r²SCAN's_distance": {"ZBL": 10.8, "Kr–C": 2.4, "Molière": 7.0}, "of_the_methods_but_Hartree–Fock": {"spread_in_%_of_r²SCAN's_distance": 0.7, "against_ZBL": "all stop the atoms closer together"}}, {"energy_eV": 300, "distance_Å": {"r²SCAN": 0.948, "LDA": 0.945, "PBE0": 0.948, "ωB97M-V": 0.948, "Hartree–Fock": 0.951, "ZBL": 1.012, "Kr–C": 0.952, "Molière": 1.013}, "formulas'_errors_in_%_of_r²SCAN's_distance": {"ZBL": 6.8, "Kr–C": 0.4, "Molière": 6.9}, "of_the_methods_but_Hartree–Fock": {"spread_in_%_of_r²SCAN's_distance": 0.3, "against_ZBL": "all stop the atoms closer together"}}, {"energy_eV": 1000, "distance_Å": {"r²SCAN": 0.722, "LDA": 0.72, "PBE0": 0.721, "ωB97M-V": 0.722, "Hartree–Fock": 0.723, "ZBL": 0.754, "Kr–C": 0.715, "Molière": 0.775}, "formulas'_errors_in_%_of_r²SCAN's_distance": {"ZBL": 4.5, "Kr–C": -0.9, "Molière": 7.4}, "of_the_methods_but_Hartree–Fock": {"spread_in_%_of_r²SCAN's_distance": 0.2, "against_ZBL": "all stop the atoms closer together"}}, {"energy_eV": 3000, "distance_Å": {"r²SCAN": 0.53, "LDA": 0.53, "PBE0": 0.53, "ωB97M-V": 0.53, "Hartree–Fock": 0.531, "ZBL": 0.553, "Kr–C": 0.527, "Molière": 0.573}, "formulas'_errors_in_%_of_r²SCAN's_distance": {"ZBL": 4.2, "Kr–C": -0.6, "Molière": 8.2}, "of_the_methods_but_Hartree–Fock": {"spread_in_%_of_r²SCAN's_distance": 0.1, "against_ZBL": "all stop the atoms closer together"}}]}, "momentum_transfer_cross_section": {"about": "The classical scattering integral of 1 − cos θ over the impact area, at that energy in the centre-of-mass frame, by our own quadrature. A calculated curve counts only where it's positive, so the pair's attraction is left out. The nuclear stopping is the energy that the moving atom loses to one at rest, integrated over the impact area, and so is that area times half its loss in a head-on collision. It's for the elements' mean masses, and leaves out electronic stopping.", "values": [{"energy_eV": 100, "area_Å²": {"r²SCAN": 4.73, "LDA": 4.67, "PBE0": 4.73, "ωB97M-V": 4.73, "ZBL": 5.95, "Kr–C": 5.01, "Molière": 5.4}, "formulas'_errors_in_%_of_r²SCAN's_area": {"ZBL": 25.7, "Kr–C": 5.8, "Molière": 14.1}, "nuclear_stopping": {"Tc on Os": {"energy_in_the_laboratory_eV": 151, "eV_Å²": {"r²SCAN": 322.0, "ZBL": 404.0}}, "Os on Tc": {"energy_in_the_laboratory_eV": 294, "eV_Å²": {"r²SCAN": 625.0, "ZBL": 785.0}}}}, {"energy_eV": 300, "area_Å²": {"r²SCAN": 3.26, "LDA": 3.24, "PBE0": 3.26, "ωB97M-V": 3.26, "ZBL": 3.76, "Kr–C": 3.3, "Molière": 3.69}, "formulas'_errors_in_%_of_r²SCAN's_area": {"ZBL": 15.4, "Kr–C": 1.3, "Molière": 13.1}, "nuclear_stopping": {"Tc on Os": {"energy_in_the_laboratory_eV": 454, "eV_Å²": {"r²SCAN": 665.0, "ZBL": 767.0}}, "Os on Tc": {"energy_in_the_laboratory_eV": 883, "eV_Å²": {"r²SCAN": 1290.0, "ZBL": 1490.0}}}}, {"energy_eV": 1000, "area_Å²": {"r²SCAN": 1.96, "LDA": 1.95, "PBE0": 1.96, "ωB97M-V": 1.96, "ZBL": 2.15, "Kr–C": 1.93, "Molière": 2.24}, "formulas'_errors_in_%_of_r²SCAN's_area": {"ZBL": 9.6, "Kr–C": -1.6, "Molière": 14.3}, "nuclear_stopping": {"Tc on Os": {"energy_in_the_laboratory_eV": 1515, "eV_Å²": {"r²SCAN": 1330.0, "ZBL": 1460.0}}, "Os on Tc": {"energy_in_the_laboratory_eV": 2943, "eV_Å²": {"r²SCAN": 2590.0, "ZBL": 2840.0}}}}, {"energy_eV": 3000, "area_Å²": {"r²SCAN": 1.11, "LDA": 1.1, "PBE0": 1.1, "ωB97M-V": 1.11, "ZBL": 1.2, "Kr–C": 1.09, "Molière": 1.29}, "formulas'_errors_in_%_of_r²SCAN's_area": {"ZBL": 8.3, "Kr–C": -1.7, "Molière": 16.6}, "nuclear_stopping": {"Tc on Os": {"energy_in_the_laboratory_eV": 4544, "eV_Å²": {"r²SCAN": 2250.0, "ZBL": 2440.0}}, "Os on Tc": {"energy_in_the_laboratory_eV": 8829, "eV_Å²": {"r²SCAN": 4380.0, "ZBL": 4740.0}}}}]}, "electronic_states": {"about": "In r²SCAN. The screening is the energy as a share of the bare nuclei's repulsion. The spin is the excess of electrons with one spin over those with the other, or 2S. Where S² is well over S(S + 1), the determinant mixes several spin states, and its spin needn't be the true ground state's. Other methods' spins are given where their lowest configuration's differs. A dipole is positive if the second atom's end is. The next configuration's energy is over the lowest's, and is given only where one that was run lies within 1 eV. It has to differ in its numbers of σ, π, δ or φ electrons, or of doubly filled orbitals.", "values": [{"distance_Å": 0.35, "screening": 0.0808, "electrons": "41 σ, 48 π, 24 δ, 6 φ", "spin": 1, "S²": 1.76, "highest_filled_level_eV": -3.52, "dipole_D": 2.11, "spin_in_other_methods": {"LDA": 3, "PBE0": 3, "ωB97M-V": 3, "Hartree–Fock": 3, "MP2": 3, "CCSD(T)": 3}, "next_configuration_eV": 0.68, "starts_tried": 19}, {"distance_Å": 0.4, "screening": 0.0633, "electrons": "41 σ, 50 π, 24 δ, 4 φ", "spin": 3, "S²": 3.77, "highest_filled_level_eV": -3.32, "dipole_D": -4.14, "spin_in_other_methods": {"LDA": 1, "ωB97M-V": 1, "CCSD(T)": 1}, "next_configuration_eV": 0.1, "starts_tried": 30}, {"distance_Å": 0.45, "screening": 0.0495, "electrons": "43 σ, 50 π, 22 δ, 4 φ", "spin": 5, "S²": 8.75, "highest_filled_level_eV": -3.7, "dipole_D": 0.36, "next_configuration_eV": 0.15, "starts_tried": 26}, {"distance_Å": 0.5, "screening": 0.0388, "electrons": "43 σ, 50 π, 22 δ, 4 φ", "spin": 5, "S²": 8.75, "highest_filled_level_eV": -3.64, "dipole_D": -0.83, "next_configuration_eV": 0.89, "starts_tried": 21}, {"distance_Å": 0.6, "screening": 0.025, "electrons": "43 σ, 50 π, 22 δ, 4 φ", "spin": 5, "S²": 8.75, "highest_filled_level_eV": -2.6, "dipole_D": -3.63, "next_configuration_eV": 0.28, "starts_tried": 22}, {"distance_Å": 0.7, "screening": 0.0167, "electrons": "44 σ, 50 π, 21 δ, 4 φ", "spin": 5, "S²": 8.75, "highest_filled_level_eV": -4.11, "dipole_D": 0.7, "next_configuration_eV": 0.58, "starts_tried": 31}, {"distance_Å": 0.8, "screening": 0.0112, "electrons": "44 σ, 50 π, 21 δ, 4 φ", "spin": 3, "S²": 4.08, "highest_filled_level_eV": -3.63, "dipole_D": -1.68, "spin_in_other_methods": {"Hartree–Fock": 5}, "next_configuration_eV": 0.21, "starts_tried": 24}, {"distance_Å": 0.9, "screening": 0.00737, "electrons": "44 σ, 50 π, 21 δ, 4 φ", "spin": 3, "S²": 3.82, "highest_filled_level_eV": -3.74, "dipole_D": -1.9, "spin_in_other_methods": {"Hartree–Fock": 5}, "next_configuration_eV": 0.35, "starts_tried": 23}, {"distance_Å": 1.0, "screening": 0.00486, "electrons": "44 σ, 50 π, 21 δ, 4 φ", "spin": 3, "S²": 3.79, "highest_filled_level_eV": -4.26, "dipole_D": -2.0, "spin_in_other_methods": {"Hartree–Fock": 5}, "next_configuration_eV": 0.28, "starts_tried": 27}, {"distance_Å": 1.1, "screening": 0.00319, "electrons": "45 σ, 49 π, 21 δ, 4 φ", "spin": 3, "S²": 3.78, "highest_filled_level_eV": -4.02, "dipole_D": -1.45, "next_configuration_eV": 0.04, "starts_tried": 28}, {"distance_Å": 1.2, "screening": 0.00204, "electrons": "45 σ, 48 π, 22 δ, 4 φ", "spin": 3, "S²": 3.76, "highest_filled_level_eV": -3.76, "dipole_D": -0.81, "next_configuration_eV": 0.4, "starts_tried": 47}, {"distance_Å": 1.3, "screening": 0.00126, "electrons": "45 σ, 48 π, 22 δ, 4 φ", "spin": 3, "S²": 3.76, "highest_filled_level_eV": -3.8, "dipole_D": -0.64, "next_configuration_eV": 0.73, "starts_tried": 41}, {"distance_Å": 1.4, "screening": 0.000731, "electrons": "45 σ, 48 π, 22 δ, 4 φ", "spin": 3, "S²": 3.76, "highest_filled_level_eV": -3.85, "dipole_D": -0.42, "next_configuration_eV": 0.81, "starts_tried": 38}, {"distance_Å": 1.5, "screening": 0.000377, "electrons": "45 σ, 48 π, 22 δ, 4 φ", "spin": 3, "S²": 3.77, "highest_filled_level_eV": -3.91, "dipole_D": -0.23, "next_configuration_eV": 0.83, "starts_tried": 38}, {"distance_Å": 1.6, "screening": 0.000147, "electrons": "45 σ, 48 π, 22 δ, 4 φ", "spin": 3, "S²": 3.77, "highest_filled_level_eV": -3.99, "dipole_D": -0.12, "next_configuration_eV": 0.7, "starts_tried": 40}, {"distance_Å": 1.8, "screening": -8.53e-05, "electrons": "45 σ, 48 π, 22 δ, 4 φ", "spin": 3, "S²": 3.78, "highest_filled_level_eV": -4.19, "dipole_D": -0.27, "spin_in_other_methods": {"ωB97M-V": 1, "Hartree–Fock": 1, "MP2": 1}, "next_configuration_eV": 0.55, "starts_tried": 37}, {"distance_Å": 2.0, "screening": -0.00015, "electrons": "45 σ, 48 π, 22 δ, 4 φ", "spin": 3, "S²": 3.8, "highest_filled_level_eV": -4.36, "dipole_D": -0.95, "spin_in_other_methods": {"ωB97M-V": 1}, "next_configuration_eV": 0.46, "starts_tried": 41}]}, "convergence_with_the_basis": [{"distance_Å": 0.5, "r²SCAN_eV": {"double_zeta": 3679.8, "triple_zeta": 3655.8, "quadruple_zeta": 3648.1}, "triple_over_quadruple_in_%": 0.2}, {"distance_Å": 0.9, "r²SCAN_eV": {"double_zeta": 389.3, "triple_zeta": 385.5, "quadruple_zeta": 382.1}, "triple_over_quadruple_in_%": 0.9}, {"distance_Å": 1.4, "r²SCAN_eV": {"double_zeta": 25.47, "triple_zeta": 24.57, "quadruple_zeta": 24.25}, "triple_over_quadruple_in_%": 1.3}, {"distance_Å": 1.6, "r²SCAN_eV": {"double_zeta": 4.783, "triple_zeta": 4.317, "quadruple_zeta": 4.225}, "triple_over_quadruple_in_%": 2.2}], "against_VASP": {"about": "How close VASP's PAW files can come. These are other runs than those above: r²SCAN without spin and with Fermi smearing of 0.3 eV, for the pair and its atoms, so that both codes treat spin and occupations alike. The values are free energies. VASP had its PBE-made files, a cubic box of 11 Å and the stated cutoff. Its error is against PySCF with all electrons, and includes those of its frozen cores, its overlapping spheres, its cutoff and its box, and that of PySCF's basis. The box's reached 3.5% in tests with Cs, at 3 eV. VASP's error is given as a percentage only where the all-electron repulsion is over 3 eV. A null is a run that didn't converge or finish, as VASP's may not where its spheres overlap far.", "values": [{"distance_Å": 1.1, "all_electrons_eV": 131.6, "VASP_eV": {"Tc and Os at 400 eV": 25.19, "Tc_pv and Os_pv at 400 eV": 148.1, "Tc_sv_GW and Os_sv_GW at 900 eV": 149.8}, "error_in_%": {"Tc and Os at 400 eV": -80.9, "Tc_pv and Os_pv at 400 eV": 12.6, "Tc_sv_GW and Os_sv_GW at 900 eV": 13.8}}, {"distance_Å": 1.2, "all_electrons_eV": 75.65, "VASP_eV": {"Tc and Os at 400 eV": 11.67, "Tc_pv and Os_pv at 400 eV": 89.71, "Tc_sv_GW and Os_sv_GW at 900 eV": 86.33}, "error_in_%": {"Tc and Os at 400 eV": -84.6, "Tc_pv and Os_pv at 400 eV": 18.6, "Tc_sv_GW and Os_sv_GW at 900 eV": 14.1}}, {"distance_Å": 1.3, "all_electrons_eV": 41.32, "VASP_eV": {"Tc and Os at 400 eV": 4.335, "Tc_pv and Os_pv at 400 eV": 51.46, "Tc_sv_GW and Os_sv_GW at 900 eV": 46.56}, "error_in_%": {"Tc and Os at 400 eV": -89.5, "Tc_pv and Os_pv at 400 eV": 24.5, "Tc_sv_GW and Os_sv_GW at 900 eV": 12.7}}, {"distance_Å": 1.4, "all_electrons_eV": 20.26, "VASP_eV": {"Tc and Os at 400 eV": -0.056, "Tc_pv and Os_pv at 400 eV": 26.75, "Tc_sv_GW and Os_sv_GW at 900 eV": 22.48}, "error_in_%": {"Tc and Os at 400 eV": -100.3, "Tc_pv and Os_pv at 400 eV": 32.0, "Tc_sv_GW and Os_sv_GW at 900 eV": 11.0}}, {"distance_Å": 1.5, "all_electrons_eV": 7.514, "VASP_eV": {"Tc and Os at 400 eV": -3.418, "Tc_pv and Os_pv at 400 eV": 11.36, "Tc_sv_GW and Os_sv_GW at 900 eV": 8.416}, "error_in_%": {"Tc and Os at 400 eV": -145.5, "Tc_pv and Os_pv at 400 eV": 51.2, "Tc_sv_GW and Os_sv_GW at 900 eV": 12.0}}, {"distance_Å": 1.6, "all_electrons_eV": -0.028, "VASP_eV": {"Tc and Os at 400 eV": -5.816, "Tc_pv and Os_pv at 400 eV": 2.206, "Tc_sv_GW and Os_sv_GW at 900 eV": 0.398}}, {"distance_Å": 1.8, "all_electrons_eV": -6.595, "VASP_eV": {"Tc and Os at 400 eV": -8.161, "Tc_pv and Os_pv at 400 eV": -5.835, "Tc_sv_GW and Os_sv_GW at 900 eV": -6.452}}, {"distance_Å": 2.0, "all_electrons_eV": -7.893, "VASP_eV": {"Tc and Os at 400 eV": -8.314, "Tc_pv and Os_pv at 400 eV": -7.666, "Tc_sv_GW and Os_sv_GW at 900 eV": -7.846}}, {"distance_Å": 2.2, "all_electrons_eV": -7.282, "VASP_eV": {"Tc and Os at 400 eV": -7.364, "Tc_pv and Os_pv at 400 eV": -7.218, "Tc_sv_GW and Os_sv_GW at 900 eV": -7.259}}, {"distance_Å": 2.4, "all_electrons_eV": null, "VASP_eV": {"Tc and Os at 400 eV": -6.095, "Tc_pv and Os_pv at 400 eV": -6.073, "Tc_sv_GW and Os_sv_GW at 900 eV": -6.083}}]}, "notes_on_the_results": {"doubts": ["r²SCAN's lowest free Tc atom has a hybrid of s and dz², where Hartree–Fock's and CCSD(T)'s is d⁵s². So their curves end in unlike atoms, and r²SCAN's last few eV are less sure, as are the formulas' errors against them.", "CCSD(T) isn't given at 2 Å, where its two bases seem to have ended in unlike determinants.", "At 1.8 Å a coupled-cluster amplitude is over 0.25, so one determinant describes the pair poorly, and MP2 and CCSD(T) are less sure there.", "At 1.5, 1.6 Å MP2 is over 1.5 eV and over 10% from CCSD(T), so its second order isn't enough there."]}, "run_times": ["a free atom's levels in PySCF, in r²SCAN and then Hartree–Fock, to choose its frozen core, 2 runs (1 atoms): 6 to 20 s each on 16 vCPUs (AMD EPYC).", "all-electron runs of a free atom in PySCF: a search of its configurations in r²SCAN, and then LDA, PBE0, ωB97M-V, Hartree–Fock, MP2 and CCSD(T), 2 runs (1 atoms): 174 to 340 s each on 16 vCPUs (Intel Xeon).", "all-electron runs of the pair at each distance in PySCF: a search of its configurations in r²SCAN, and then LDA, PBE0, ωB97M-V, Hartree–Fock, MP2 and CCSD(T) (2 atoms): 17,999 s on 32 vCPUs (Intel Xeon).", "a search of the pair's configurations, in all-electron Hartree–Fock in PySCF (2 atoms): 6,234 s on 32 vCPUs (Intel Xeon).", "all-electron runs of a free atom in PySCF, from each high-spin filling of its s and d orbitals: r²SCAN, LDA, PBE0, ωB97M-V, Hartree–Fock, MP2 and CCSD(T), 2 runs (1 atoms): 414 to 631 s each on 16 vCPUs (AMD EPYC, Intel Xeon).", "all-electron runs of the pair in PySCF, in each method, from its free atoms' Hartree–Fock orbitals (2 atoms): 2,719 s on 16 vCPUs (AMD EPYC).", "all-electron r²SCAN single points without spin in PySCF, of the pair and its atoms (2 atoms): 645 s on 16 vCPUs (Intel Xeon)."]}